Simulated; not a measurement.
{"material": "amorphous SiO₂/largely crystalline HfO₂ with an oxide layer of 75% Po and 25% La", "family": "dipole layers between amorphous silica and largely crystalline hafnia", "design": {"dopant": "La", "codopant": "Po", "share": 75}, "added_cations_1e14_per_cm2": {"La": 1.81, "Po": 5.44}, "method": "Learned potentials made this structure. NEP89 quenched the two films, and PET-MAD relaxed them, and then, with every mass set to 25 u, melted the middle of the stack at 5000 K, held it at 3200 K for 4.5 ps, cooled it to 1400 K in 9 ps and then to 100 K, and relaxed it. r²SCAN at 500 eV (PAW, Γ point, dipole correction) then relaxed it for up to 12 steps, towards 0.12 eV/Å. Atoms tagged 0 stayed where the potentials put them, and those tagged 2 moved as one body. The undoped stacks' and crystalline oxides' values were calculated beforehand in the DFT code, with the same PAW files. A threshold shift is the vacuum step of a blank, which is the same stack with a layer of HfO₂, less this stack's.", "check_against_measurements": "This method missed its check: for six elements, differences between mean shifts were 0.32 V off, where 0.25 was allowed and predicting no change gives 0.44. That supports a large change's direction, and not its size. The other quantities are unchecked. No measured shift was compared for Po.", "limits": "There is no silicon channel, gate metal or fixed charge, and the layer was put at the interface by hand. The potentials have no explicit long-range electrostatics. PET-MAD's energies favour large dipoles more than r²SCAN's do, so it probably exaggerates differences between layers. The slab's free faces can set its gap. The melt's height is fixed by an assumed volume for each oxide, which the added thickness mostly repeats.", "note": "This is one small glass. Its step scatters from glass to glass by 0.6 to 1.2 V, depending on the layer, so only the mean of many is a prediction. A state's shares are as the DFT code divides it among the atoms, and another division would give other shares.", "zero_of_the_shifts": "The blank only adds HfO₂ to HfO₂, which should shift nothing, yet its vacuum step lies 0.26 ± 0.05 V from that of the stack with no layer, for an unknown cause. So the zero of these shifts is unsure by about that much, and those from the blank were mostly more negative than the measured ones.", "threshold_shift_of_all_cells_V": {"mean": -0.697, "standard_error": 0.066, "cells": 127, "mean_from_the_stack_with_no_layer": -0.438}, "r2SCAN": {"vacuum_step_hafnia_less_silica_eV": -1.359, "slab_gap_eV": 2.683, "highest_filled_state_shares": {"O": 0.95, "Si": 0.0, "Hf": 0.04, "Po": 0.0, "La": 0.0}, "lowest_empty_state_shares": {"O": 0.47, "Si": 0.0, "Hf": 0.06, "Po": 0.47, "La": 0.01}, "threshold_shift_V": -0.023, "largest_force_left_eV_per_angstrom": 0.088, "dopants": {"La": {"effective_coordination_number": 5.46, "oxygen_bond_angstrom": 2.447, "share_of_its_oxygens_on_Si": 0.07, "share_of_its_oxygens_on_Hf": 0.86}, "Po": {"effective_coordination_number": 3.53, "oxygen_bond_angstrom": 2.081, "share_of_its_oxygens_on_Si": 0.19, "share_of_its_oxygens_on_Hf": 0.71}}, "Si_O_Si_bridges": 42, "oxygens_on_one_Si": 12, "O_O_bonds": 0}, "structure_from_the_learned_potentials": {"cell_angstrom": [10.5, 10.5, 30.0], "elements": "O O O O O O O O Si O Si O O O Si O Si O O Si O Si O O Si Si Si O O O Si O O O Si O Si O O O Si O O O O O O O O Si Si Si Si O Si O O O O Si O O Si O Si O Si O O O Si Si Hf O O Hf Hf O O O O Hf O O O O O Hf O Hf O O O O Hf O O Hf O Hf O Hf O O O O O O Hf O O O O Hf Hf Hf O Hf O O Hf O O O Hf O Hf O O O Hf Hf O O Hf O Hf O O O Hf O Hf O Po O O Po O O O O O O Po O O O Po O O O O Po La Po La", "tags": "00101010110110110010100000011110010101010110100010100010111100111010101121212222121221211112112121121212221122221211212211212212212211211112121111111111111111111111111", "positions_angstrom": [[5.346, 7.885, 5.733], [6.791, 5.822, 6.134], [6.881, 2.099, 10.306], [0.037, 2.566, 6.949], [6.83, 10.158, 10.745], [3.437, 4.273, 8.368], [7.232, 6.767, 12.4], [1.665, 0.792, 5.981], [4.179, 8.743, 13.019], [9.171, 0.149, 10.027], [1.586, 2.216, 6.743], [7.476, 5.315, 10.24], [1.525, 10.312, 10.09], [2.336, 8.826, 7.479], [7.64, 0.687, 9.779], [1.992, 3.675, 10.319], [7.77, 0.373, 6.582], [4.191, 5.452, 6.11], [9.305, 7.248, 10.714], [1.474, 7.513, 7.956], [5.134, 3.514, 12.204], [8.383, 5.905, 6.403], [7.542, 0.557, 8.177], [5.347, 9.317, 7.93], [9.937, 8.491, 6.193], [5.214, 8.133, 9.044], [2.143, 9.734, 6.118], [1.018, 5.83, 11.679], [5.764, 9.089, 12.869], [3.77, 8.507, 9.864], [0.128, 0.532, 10.626], [5.153, 6.782, 8.129], [8.458, 3.424, 8.268], [7.528, 5.658, 15.901], [2.932, 2.97, 9.183], [3.202, 4.32, 18.192], [5.375, 6.476, 6.532], [0.926, 3.41, 16.246], [8.534, 5.994, 8.028], [3.348, 9.778, 12.053], [9.028, 3.075, 6.77], [9.985, 1.58, 14.438], [9.96, 4.598, 9.911], [8.937, 9.77, 6.283], [1.29, 8.326, 11.548], [9.098, 7.178, 5.656], [3.725, 9.862, 5.677], [1.899, 6.135, 7.176], [6.52, 7.762, 9.993], [8.52, 4.809, 9.139], [6.606, 10.34, 12.344], [2.922, 4.879, 6.937], [5.168, 9.394, 6.301], [10.449, 7.977, 7.648], [9.61, 0.274, 13.554], [0.84, 8.941, 5.414], [5.587, 1.17, 12.404], [0.15, 2.064, 10.159], [0.04, 0.292, 12.229], [0.406, 3.556, 10.724], [6.382, 10.398, 5.868], [2.355, 1.893, 8.13], [2.517, 9.182, 10.798], [4.22, 2.288, 10.009], [5.431, 0.797, 17.116], [8.192, 1.866, 6.074], [5.44, 2.352, 11.134], [2.261, 3.598, 6.145], [1.348, 7.082, 9.48], [8.988, 4.465, 5.919], [0.446, 7.106, 10.846], [7.618, 6.855, 10.858], [3.902, 2.417, 24.161], [2.98, 9.395, 19.728], [2.613, 4.17, 24.531], [4.789, 2.526, 14.174], [1.236, 4.169, 23.061], [0.114, 9.419, 22.764], [7.894, 5.912, 22.57], [7.888, 9.414, 22.57], [1.499, 7.597, 20.925], [3.898, 9.417, 24.161], [9.368, 6.887, 13.819], [5.367, 5.918, 22.763], [5.052, 7.667, 24.582], [6.259, 4.137, 20.834], [2.64, 9.417, 22.578], [6.082, 5.767, 19.525], [1.851, 0.754, 16.638], [0.792, 3.2, 14.157], [9.683, 7.718, 16.561], [7.858, 7.666, 24.522], [6.71, 0.695, 20.755], [6.67, 8.347, 15.812], [1.235, 7.67, 23.063], [3.8, 7.224, 12.484], [2.607, 0.667, 24.532], [7.755, 9.396, 20.297], [5.403, 1.126, 15.508], [3.904, 5.917, 24.159], [4.563, 6.1, 15.29], [6.487, 4.169, 23.056], [1.127, 0.685, 21.0], [10.299, 7.67, 24.586], [5.054, 4.168, 24.583], [2.61, 7.67, 24.534], [1.018, 4.115, 20.856], [7.929, 6.225, 18.922], [9.147, 9.417, 24.154], [2.644, 5.921, 22.577], [0.116, 2.419, 22.765], [5.363, 9.419, 22.766], [10.055, 1.975, 18.016], [9.149, 2.418, 24.154], [2.842, 9.914, 17.748], [0.556, 9.397, 20.273], [5.05, 0.668, 24.585], [6.934, 2.51, 19.702], [7.857, 0.67, 24.518], [10.297, 0.668, 24.582], [2.602, 2.587, 17.133], [9.43, 8.199, 20.541], [7.86, 4.17, 24.531], [6.407, 7.749, 20.76], [6.48, 0.669, 23.053], [7.891, 2.426, 22.57], [7.686, 7.422, 17.143], [0.119, 5.92, 22.77], [10.301, 4.167, 24.584], [1.87, 2.394, 19.138], [1.234, 0.669, 23.061], [9.148, 5.916, 24.156], [8.756, 3.211, 19.953], [4.065, 3.369, 15.959], [6.483, 7.669, 23.052], [6.17, 4.047, 18.316], [4.692, 7.938, 16.062], [4.098, 1.384, 17.916], [7.902, 9.081, 18.32], [2.642, 2.415, 22.579], [5.494, 4.77, 16.389], [5.364, 2.419, 22.765], [10.47, 2.077, 20.003], [10.013, 9.561, 14.602], [9.561, 3.869, 17.043], [6.746, 1.345, 17.93], [4.938, 9.724, 17.305], [2.838, 5.406, 12.651], [9.646, 4.374, 14.867], [0.158, 3.481, 12.305], [1.629, 5.383, 14.243], [10.48, 5.106, 18.264], [6.256, 3.796, 14.739], [0.777, 9.519, 18.345], [3.636, 7.884, 20.9], [4.019, 6.114, 19.907], [5.696, 6.617, 17.638], [9.389, 0.269, 19.956], [0.341, 7.595, 14.914], [2.868, 8.17, 16.938], [8.017, 0.131, 13.122], [2.739, 2.777, 13.8], [3.784, 8.886, 14.54], [7.968, 5.281, 13.903], [9.67, 5.84, 20.347], [2.992, 3.876, 20.118], [9.646, 10.401, 17.066]]}, "structure_after_r2SCAN": {"cell_angstrom": [10.5, 10.5, 30.0], "elements": "O O O O O O O O Si O Si O O O Si O Si O O Si O Si O O Si Si Si O O O Si O O O Si O Si O O O Si O O O O O O O O Si Si Si Si O Si O O O O Si O O Si O Si O Si O O O Si Si Hf O O Hf Hf O O O O Hf O O O O O Hf O Hf O O O O Hf O O Hf O Hf O Hf O O O O O O Hf O O O O Hf Hf Hf O Hf O O Hf O O O Hf O Hf O O O Hf Hf O O Hf O Hf O O O Hf O Hf O Po O O Po O O O O O O Po O O O Po O O O O Po La Po La", "tags": "00101010110110110010100000011110010101010110100010100010111100111010101121212222121221211112112121121212221122221211212211212212212211211112121111111111111111111111111", "positions_angstrom": [[5.346, 7.885, 5.733], [6.791, 5.822, 6.134], [6.91, 2.143, 10.289], [0.037, 2.566, 6.949], [6.726, 10.204, 10.691], [3.437, 4.273, 8.368], [7.129, 6.856, 12.32], [1.665, 0.792, 5.981], [4.095, 8.9, 12.908], [9.114, 0.118, 10.063], [1.586, 2.216, 6.743], [7.509, 5.316, 10.273], [1.454, 10.314, 10.004], [2.336, 8.826, 7.479], [7.616, 0.702, 9.765], [1.977, 3.609, 10.331], [7.77, 0.373, 6.582], [4.191, 5.452, 6.11], [9.33, 7.231, 10.739], [1.474, 7.513, 7.956], [5.108, 3.594, 12.077], [8.383, 5.905, 6.403], [7.542, 0.557, 8.177], [5.347, 9.317, 7.93], [9.937, 8.491, 6.193], [5.214, 8.133, 9.044], [2.143, 9.734, 6.118], [1.138, 5.87, 11.729], [5.69, 9.21, 12.858], [3.766, 8.518, 9.839], [0.089, 0.55, 10.575], [5.153, 6.782, 8.129], [8.458, 3.424, 8.268], [7.304, 5.761, 15.664], [2.932, 2.97, 9.183], [3.041, 4.444, 18.016], [5.375, 6.476, 6.532], [0.785, 3.504, 16.12], [8.534, 5.994, 8.028], [3.308, 9.936, 11.918], [9.028, 3.075, 6.77], [9.862, 1.7, 14.361], [10.01, 4.649, 9.824], [8.937, 9.77, 6.283], [1.268, 8.387, 11.538], [9.098, 7.178, 5.656], [3.725, 9.862, 5.677], [1.899, 6.135, 7.176], [6.573, 7.795, 9.926], [8.52, 4.809, 9.139], [6.538, 10.426, 12.284], [2.922, 4.879, 6.937], [5.168, 9.394, 6.301], [10.449, 7.977, 7.648], [9.542, 0.383, 13.473], [0.84, 8.941, 5.414], [5.522, 1.253, 12.331], [0.066, 2.075, 10.076], [0.033, 0.385, 12.195], [0.379, 3.556, 10.651], [6.382, 10.398, 5.868], [2.355, 1.893, 8.13], [2.479, 9.213, 10.722], [4.237, 2.274, 9.943], [5.231, 0.871, 16.922], [8.192, 1.866, 6.074], [5.44, 2.409, 11.046], [2.261, 3.598, 6.145], [1.363, 7.105, 9.486], [8.988, 4.465, 5.919], [0.497, 7.089, 10.878], [7.647, 6.898, 10.807], [3.552, 2.521, 23.886], [2.828, 9.513, 19.492], [2.263, 4.274, 24.256], [4.644, 2.602, 13.975], [0.886, 4.273, 22.786], [-0.236, 9.523, 22.489], [7.544, 6.016, 22.295], [7.538, 9.518, 22.294], [1.164, 7.727, 20.637], [3.548, 9.521, 23.886], [9.246, 6.948, 13.724], [5.017, 6.022, 22.488], [4.703, 7.771, 24.307], [5.88, 4.211, 20.538], [2.29, 9.521, 22.303], [5.745, 5.867, 19.285], [1.825, 0.89, 16.347], [0.64, 3.332, 14.028], [9.414, 7.796, 16.444], [7.508, 7.77, 24.247], [6.372, 0.807, 20.491], [6.396, 8.407, 15.609], [0.886, 7.774, 22.788], [3.745, 7.394, 12.382], [2.258, 0.771, 24.257], [7.396, 9.523, 20.047], [5.237, 1.203, 15.322], [3.554, 6.021, 23.884], [4.269, 6.17, 14.937], [6.137, 4.273, 22.781], [0.798, 0.775, 20.726], [9.949, 7.774, 24.311], [4.704, 4.272, 24.308], [2.26, 7.774, 24.259], [0.701, 4.213, 20.588], [7.592, 6.332, 18.717], [8.797, 9.521, 23.878], [2.294, 6.025, 22.302], [-0.234, 2.523, 22.49], [5.013, 9.523, 22.491], [9.843, 2.066, 17.794], [8.799, 2.522, 23.879], [2.571, 9.984, 17.52], [0.182, 9.503, 20.013], [4.7, 0.772, 24.31], [6.661, 2.614, 19.427], [7.507, 0.774, 24.243], [9.947, 0.772, 24.307], [2.469, 2.678, 16.956], [9.067, 8.304, 20.275], [7.51, 4.274, 24.256], [5.999, 7.868, 20.478], [6.13, 0.773, 22.778], [7.541, 2.53, 22.295], [7.43, 7.472, 16.926], [-0.231, 6.024, 22.494], [9.951, 4.271, 24.309], [1.653, 2.508, 18.931], [0.884, 0.773, 22.786], [8.798, 6.02, 23.881], [8.478, 3.32, 19.685], [3.904, 3.465, 15.759], [6.133, 7.773, 22.777], [5.979, 4.126, 18.016], [4.429, 8.02, 15.887], [3.998, 1.541, 17.802], [7.549, 9.164, 18.083], [2.292, 2.519, 22.304], [5.305, 4.851, 16.149], [5.014, 2.523, 22.49], [10.219, 2.21, 19.762], [9.848, 9.659, 14.53], [9.389, 3.945, 16.831], [6.622, 1.363, 17.671], [4.672, 9.814, 17.084], [2.908, 5.615, 12.967], [9.495, 4.468, 14.724], [-0.044, 3.544, 12.197], [1.43, 5.594, 14.326], [10.238, 5.244, 18.022], [6.094, 3.86, 14.558], [0.505, 9.699, 18.1], [3.331, 8.007, 20.679], [3.711, 6.256, 19.682], [5.375, 6.665, 17.371], [9.042, 0.37, 19.676], [0.162, 7.694, 14.866], [2.575, 8.229, 16.732], [7.955, 0.261, 13.016], [2.599, 2.991, 13.614], [3.591, 9.042, 14.402], [7.856, 5.367, 13.703], [9.412, 5.97, 20.072], [2.71, 4.014, 19.907], [9.163, 10.528, 16.936]]}, "run_times": ["melt and quench of 2 cells with the learned potential PET-MAD, 64 runs (167 atoms): 2,121 to 5,614 s each on 4 vCPUs (AMD EPYC, Intel Xeon).", "r²SCAN relaxation, 128 runs (167 atoms): 525 to 2,650 s each on 16 vCPUs (AMD EPYC, Intel Xeon).", "HSE06 single point, 4 runs (167 atoms): 605 to 1,013 s each on 16 vCPUs (AMD EPYC)."]}